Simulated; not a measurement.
{"formula": "FeOCl", "space_group": "Pmmn", "property": "each d shell's own U and V, and the gap and moments with them", "method": {"name": "linear response for U and V, starting from the crystal as relaxed in r²SCAN+U+rVV10 (U = 2.5 eV on Fe)", "program": "dft", "settings": {"element": "Fe"}, "run_in": "PBEsol+U+V", "as_run": ["The DFT code calculated U and V by linear response in PBEsol, in the ground state's magnetic order and with no atom moved, and repeated that until they were self-consistent."], "by_quantity": ["band gap, spin moment of Fe: PBEsol with its own U and V"], "in_general": "U, the repulsion within a d shell, and V, that with the ligands' p shells, come from their occupations' response to shifted levels, self-consistently in PBEsol, on the ground state's structure and magnetic order. A U belongs to its functional and orbitals, here the 2+ ions'. Gaps missed measured ones by 0.7 eV on average. A 3d oxide's valence top can be falsely O p, as in LiCoO₂. The DFT code calculates the states, their responses and each U and V. Our own scripts take means, gaps and orbitals' shares from its outputs, and the middle of any V that it gives only as a range.", "caveats": ["U and V are calculated, but the orbitals on which they act were chosen here partly for giving gaps nearer to some measured ones, perhaps including this crystal's."]}, "notes": ["The DFT code calculated U and V by linear response in PBEsol, in the ground state's magnetic order and with no atom moved, and repeated that until they were self-consistent."], "values": {"mean_U_by_linear_response_in_eV": 5.68, "mean_V_to_the_ligands_by_linear_response_in_eV": 0.67, "band_gap_by_PBEsol+U+V_in_eV": 2.37, "largest_moment_of_an_atom_by_PBEsol+U+V_in_μB": 3.82, "d_share_of_the_valence-band_top_by_PBEsol+U+V_in_%": 10}, "structure": {"origin_choice": 2, "cell": {"a": 3.297, "b": 3.779, "c": 7.9}, "sites": [["Fe", "2a", 0.25, 0.25, 0.1155], ["O", "2b", 0.25, 0.75, 0.048], ["Cl", "2b", 0.25, 0.75, 0.668]], "relaxed_in": "r²SCAN+U+rVV10 (U = 2.5 eV on Fe)", "starting_structure": "a measured one from the Crystallography Open Database"}, "notes_on_the_results": {"notes": ["U: Fe 5.68 eV. V: Fe–Cl 0.26 eV at 2.38 Å; Fe–O 0.98 to 1.03 eV at 1.96 Å and 0.73 eV at 2.09 Å.", "Raising the d levels of one Fe atom drives electrons out of its shell at 0.231 per eV with the potential held, and at 0.102 once the other electrons have responded. U is roughly the difference of those two rates' reciprocals.", "Occupations of the natural d orbitals, out of 1: Fe, 5.80 electrons, majority 1.00 × 5 and minority 0.28 × 2, 0.13, 0.07 × 2.", "Band gap: U and V give 2.37 eV, the same U alone gives 2.26 eV, and plain PBEsol gives 0.31 eV.", "Moments within atomic spheres, with U and V, with the same U alone and with neither, in turn: Fe 3.82, 3.87 and 3.46 μB.", "Within 0.3 eV of the k-mesh's band edges, the valence band is 73% Cl p, 16% O p and 10% Fe d, and the conduction band 85% Fe d, 6% Cl p and 5% O p. Here d is counted on the 2+ ions' orbitals."]}, "run_times": {"this_calculation": ["PBEsol+U+V self-consistent Hubbard parameters by DFPT with ground states and bands (12 atoms, 8 k-points, 8-point q-mesh, spin-polarised): 8.8 min on 16 vCPUs (Intel Xeon)."]}}